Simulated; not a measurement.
{"material": "amorphous H₃₉Si₂₂N₂₁C₁₈ at 2.007 g/cm³", "nominal_atomic_percent": {"C": 18.0, "H": 39.0, "N": 21.0, "Si": 22.0}, "how_its_cells_were_made": "Learned potentials (NEPs) cooled 6 melts of about 138 atoms (starting temperature 3400 to 4000 K) at 7.4 to 35 K/ps, at the stated density. Of several coolings of each, the amorphous one of lowest energy was annealed by the learned potential PET-MAD. The amorphous ones were 5 from NEP89 and 1 from the NEP fitted to PBEsol. VASP, in r²SCAN+rVV10 without spin, then relaxed each glass's atoms at 0 K. Springs hindered gas molecules from forming while it was hot. The density is an input. So fast a quench leaves far more dangling bonds than a real film has, and the composition may really crystallise or unmix.", "remarks": ["Some of these results are doubtful; see the notes after them."], "cell": "Number 1 of 6. One cell's values scatter about the glass's.", "atoms_in_the_cell": {"C": 25, "H": 53, "N": 29, "Si": 30}, "structure": {"method": "A learned potential's quench, last relaxed in r²SCAN+rVV10 by our DFT code.", "cubic_cell_side_angstrom": 10.986, "positions_angstrom": {"C": [[10.67, 5.0, 2.01], [10.08, 7.84, 0.59], [6.45, 6.8, 0.12], [6.87, 8.03, 3.14], [0.61, 6.26, 2.04], [2.64, 9.81, 2.29], [10.9, 3.32, 9.87], [2.08, 0.18, 1.93], [4.93, 8.45, 6.12], [8.75, 5.55, 5.83], [4.22, 2.81, 10.09], [10.8, 7.58, 1.95], [6.28, 4.47, 2.74], [8.33, 0.76, 1.99], [5.35, 0.77, 3.14], [9.76, 6.6, 6.29], [8.21, 0.07, 10.41], [1.03, 4.36, 5.7], [5.95, 4.78, 4.2], [4.66, 9.75, 5.29], [7.62, 0.05, 0.85], [8.48, 2.08, 1.96], [3.23, 10.41, 5.41], [1.31, 2.86, 9.4], [10.24, 4.15, 8.81]], "H": [[4.43, 2.47, 0.12], [8.92, 2.66, 2.76], [0.46, 8.44, 2.17], [6.55, 4.14, 4.87], [10.64, 4.47, 2.97], [10.3, 2.41, 9.98], [6.27, 5.8, 4.42], [9.64, 5.31, 1.83], [7.74, 5.97, 5.82], [9.15, 6.08, 9.59], [1.54, 1.91, 9.92], [6.05, 1.52, 2.79], [7.32, 4.73, 2.52], [10.74, 6.16, 6.48], [8.66, 1.06, 10.21], [9.7, 9.66, 6.14], [6.65, 0.54, 0.8], [2.87, 0.93, 1.72], [1.15, 5.26, 5.1], [1.3, 2.66, 8.33], [6.65, 9.05, 2.84], [9.91, 7.33, 5.49], [9.49, 8.76, 0.68], [10.73, 5.12, 8.66], [6.7, 7.86, 0.12], [7.15, 8.01, 4.19], [5.63, 5.04, 2.07], [5.55, 7.8, 5.48], [8.96, 5.18, 4.82], [7.06, 6.34, 0.9], [5.4, 6.67, 0.41], [10.95, 4.11, 5.69], [6.14, 3.41, 2.52], [8.15, 2.66, 1.09], [7.69, 7.64, 2.54], [10.29, 3.61, 7.86], [9.04, 10.34, 10.3], [3.58, 7.65, 9.44], [1.57, 0.09, 0.96], [0.47, 8.93, 5.96], [7.04, 4.16, 10.78], [8.73, 4.68, 6.49], [1.3, 4.6, 6.73], [5.21, 10.98, 2.39], [9.19, 4.29, 9.01], [4.38, 1.24, 3.31], [5.53, 10.28, 0.38], [9.36, 7.05, 0.4], [9.33, 9.5, 3.28], [10.04, 7.58, 2.74], [3.95, 2.99, 1.97], [7.42, 10.0, 1.13], [5.98, 7.42, 2.98]], "N": [[3.96, 5.75, 6.12], [8.45, 6.58, 9.05], [5.78, 6.52, 8.19], [6.09, 1.58, 5.83], [7.76, 10.79, 4.93], [5.34, 3.69, 7.58], [5.9, 9.43, 9.0], [3.66, 1.39, 7.47], [7.72, 8.36, 7.14], [3.59, 10.85, 9.81], [2.79, 7.67, 4.33], [10.62, 8.3, 8.49], [3.29, 5.19, 8.82], [6.87, 4.3, 9.79], [3.72, 3.13, 5.31], [2.12, 4.34, 0.67], [1.26, 1.56, 5.96], [1.55, 9.14, 10.54], [10.52, 0.79, 3.89], [0.15, 2.07, 1.31], [6.0, 1.35, 9.07], [1.74, 2.71, 3.38], [7.8, 0.06, 7.48], [2.16, 7.51, 7.33], [2.98, 7.11, 1.38], [1.55, 10.37, 7.87], [3.12, 5.08, 3.37], [1.26, 6.56, 10.03], [9.23, 2.0, 6.11]], "Si": [[9.01, 10.92, 3.51], [3.17, 9.41, 3.97], [2.95, 8.77, 0.88], [5.83, 0.11, 4.8], [4.25, 1.25, 9.07], [2.45, 0.41, 6.64], [0.21, 3.6, 0.76], [2.73, 3.71, 2.35], [7.75, 1.23, 6.2], [2.55, 6.74, 8.87], [2.09, 10.26, 9.44], [6.86, 6.04, 9.47], [0.26, 8.01, 10.12], [2.78, 3.88, 9.92], [8.25, 9.8, 6.41], [2.0, 2.91, 5.08], [10.61, 1.43, 5.45], [9.14, 7.49, 7.79], [0.93, 8.77, 7.34], [4.18, 4.72, 4.73], [3.36, 7.38, 5.98], [4.72, 9.57, 10.38], [0.81, 1.38, 2.66], [6.01, 8.23, 7.68], [6.97, 10.9, 8.99], [4.73, 2.42, 6.51], [4.63, 5.27, 7.65], [1.78, 6.1, 0.64], [5.81, 3.11, 9.17], [2.37, 6.61, 3.02]]}}, "density": {"method": "It's an input.", "g_per_cm3": 2.01}, "pressure": {"method": "The static pressure at that density, in r²SCAN+rVV10 by our DFT code.", "known_error": "It was within 1.5 GPa of VASP's in 19 films. It depends on the quench, and isn't a prediction of a deposited film's stress.", "gpa": -2.4}, "thermal_conductivity": {"method": "Calculated by the harmonic theory of Allen and Feldman, in r²SCAN+rVV10 without spin, by our plane-wave PAW DFT code. That relaxed the cell's atoms again at its volume, to 0.003 eV/Å, and found its force constants by perturbation theory, at 500 eV and the k-point (¼, ¼, ¼). They were interpolated to 4×4×4 wavevectors, with the long-ranged forces of the Born charges. A mode's diffusivity sums its couplings to the others by the heat flux, and we gave that sum's delta function a Gaussian's standard deviation of 1.8 meV, which is four spacings of the lower half of the modes. The modes have Bose–Einstein statistics, and the structure is frozen at every temperature. Anharmonicity, the long free paths of sound waves, any electrons' heat and a film's interfaces are left out.", "known_error": "It failed its check, and can read far too low. For 17 films of silicon nitride, silicon and carbon at room temperature, it gave a median 0.7 of the measured value, and 0.4 to 1.0 for eight in ten. It told them apart no better than one constant does. Hydrogenated silicon came out at a third of the measured value, and a bulk diamond-like carbon at under a tenth. Three carbon films read 0.8 to 1.5 at room temperature, and 0.4 to 0.9 at 100 K.", "at_300_k_w_per_m_k": 0.782, "along_x_y_and_z_at_300_k_w_per_m_k": [0.653, 0.895, 0.797], "by_temperature_w_per_m_k": {"100 K": 0.344, "150 K": 0.51, "200 K": 0.63, "250 K": 0.717, "300 K": 0.782, "400 K": 0.867, "500 K": 0.917, "600 K": 0.949}}, "dielectric_response": {"method": "Perturbation theory in r²SCAN+rVV10 by our DFT code, on a shifted 2×2×2 mesh, with the ions' part from the harmonic modes at Γ. One soft mode can dominate that part in a cell.", "known_error": "These weren't checked against measurements, and defect levels in a quenched cell's gap can inflate them. In 16 cells the electronic constant was a median 7% above that of a method in VASP, and the static one 11%.", "electronic_dielectric_constant": 3.75, "static_dielectric_constant": 5.76, "mean_born_charges_e": {"C": -0.58, "H": -0.04, "N": -2.36, "Si": 2.83}}, "notes_on_the_results": {"remarks": ["The cells together hold free molecules, which a real film might lose: 4 CH4."]}, "run_times": ["r²SCAN+rVV10 relaxation, perturbation theory with a field and Allen–Feldman sums in our DFT code (137 atoms): 808 s on 16 vCPUs (AMD EPYC)."]}